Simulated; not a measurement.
{"formula": "InUBr6", "space_group": "C2/m", "property": "altermagnetism and spin splitting", "method": {"name": "r²SCAN+rVV10", "program": "dft", "known_error": "Its classing of a given order agreed with a second analysis for all 137 antiferromagnets in our tests, so it is as sure as the calculated order and structure."}, "notes": ["These values belong to the calculated collinear order, which may well not be the real one, and another order would have others.", "The values leave out spin–orbit coupling.", "The remaining notes are on the crystal's structure and ground state.", "A partly filled 5f shell has several states in r²SCAN, and a calculation can end in one that is up to 0.1 eV per atom above the lowest, with another gap and another ranking of the magnetic orders.", "The moments on uranium are the spins alone, without the orbital moment, which opposes the spin and is usually as large or larger. The real moments on uranium, and their order, may be quite different, or they may vanish.", "r²SCAN puts the filled 5f levels of uranium too high and the empty ones too low, so the real gap may be much wider than r²SCAN's, as it was by 1.5 to 2 eV in our tests of three dioxides.", "r²SCAN+rVV10 can choose the wrong magnetic order, or give one to a crystal that really has none."], "values": {"is_altermagnet": false, "largest_spin_moment_within_a_sphere_μB": 1.29}, "structure": {"cell": {"a": 7.507, "b": 11.244, "c": 7.027, "beta": 104.61}, "sites": [["In", "2a", 0, 0, 0], ["U", "2d", 0, 0.5, 0.5], ["Br", "4i", 0.2347, 0, 0.6945], ["Br", "8j", 0.1885, 0.3332, 0.747]], "relaxed_in": "r²SCAN+rVV10", "starting_structure": "a calculated one from the Alexandria database"}, "ground_state": {"method": "r²SCAN+rVV10", "program": "dft", "energy_above_hull_meV_per_atom": 131, "magnetic_order": "antiferromagnetic"}, "notes_on_the_results": {"notes": ["In the calculated order, spins are opposed in half of the U–U pairs at 6.76 Å and in none at 7.03 Å. The real crystal's pattern can be another.", "It isn't an altermagnet, since a translation takes one spin's atoms to the other's, which makes the two spins' bands the same at every k-point. None of the orders that were searched is one."]}}